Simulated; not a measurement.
{"formula": "Ba2TmNbO6", "space_group": "Fm-3m", "property": "point defect", "of": {"defect": "N on O's site"}, "method": {"name": "r²SCAN supercell at one k-point, searched from several starting structures in PBEsol, relaxed in VASP, given its energies by single points in our DFT code, corrected for its size, and set against HSE06's band edges", "program": "VASP 6.6.1 for the supercells' structures, with our DFT code for their energies, our DFT code for the band edges and the permittivity, and pydefect 0.10.1 for the correction", "known_error": "Twenty-four acceptors' levels were 0.26 eV from measured ones on average, and mostly too deep; formation energies were 0.5 eV off for Schottky and Frenkel pairs, nearly all in halides, and a like calculation of neutral oxygen vacancies was 0.8 eV off. All those tests but the oxygen vacancies' had VASP's energies for the supercells, and not our DFT code's. The cells weren't relaxed again in our DFT code, which would usually change the energies only slightly. A capture's relaxation and emission peak are more sensitive to that."}, "notes": ["Aligned by the mean electrostatic potential, HSE06's valence-band top lies 0.72 eV below r²SCAN's, and its conduction-band bottom 0.32 eV above r²SCAN's, whose gap is 3.46 eV with the supercell's settings. The 4f electrons of Tm are held in the core, so any band edge, level or trapping that they would bring is left out. Unless it is said below, a deep level stays put while those edges move, so its depth changes by that edge's shift.", "Only the nearest neighbours are listed, so longer bonds may be left out. In such a compound of Nb, HSE06's gap may be too wide as well as too narrow, and the levels' depths err with it. The edges' error also passes into the formation energies of charged states, and of those with a shallow or localised carrier.", "The remaining notes are on the crystal's structure and ground state.", "Tm is calculated as trivalent, with its 4f electrons held in the core, so their moment and levels are left out. Its PAW file is pslibrary's, regenerated with an added f projector that was set by agreement with VASP.", "Tm's empty 4f level may really lie below the conduction band, and narrow the gap.", "The gap in r²SCAN is usually too narrow, unless a real 4f level lies inside it."], "caution": "Some of these results are doubtful; see the notes after them.", "structure": {"cell": {"a": 8.396}, "sites": [["Ba", "8c", 0.25, 0.25, 0.25], ["Tm", "4a", 0, 0, 0], ["Nb", "4b", 0.5, 0.5, 0.5], ["O", "24e", 0.2622, 0, 0]], "relaxed_in": "r²SCAN", "starting_structure": "a calculated one from the Materials Project"}, "values": {"host_band_gap_eV": 4.5, "stable_charges": [3, 2, 0, -1], "further_charges_may_be_stable": true, "transition_levels": [{"charges": "+3/+2", "above_valence_band_eV": 0.93, "below_conduction_band_eV": 3.57}, {"charges": "+2/0", "above_valence_band_eV": 1.66, "below_conduction_band_eV": 2.84}, {"charges": "0/-1", "above_valence_band_eV": 1.77, "below_conduction_band_eV": 2.73}], "formation_energy_with_fermi_level_at_valence_band_top_eV": {"+3": -2.16, "+2": -1.24, "+1": 0.46, "0": 2.09, "-1": 3.85}, "formation_energy_with_fermi_level_in_mid_gap_eV": 1.6, "growth_for_these_energies": {"favours_the_defect": "most", "chemical_potentials_from_elements_at_0_K_eV": {"N": -1.03, "O": -4.43}, "in_equilibrium_with": ["N₂ gas at 1000 K and 1 bar", "solid Tm₂O₃ from the Materials Project", "solid Ba₂NbN₃ from the Materials Project"]}, "unpaired_electrons": {"+3": 0, "+2": 1, "0": 1, "-1": 0}, "capture_of_a_carrier": {"charge_before": 0, "captures": "electron", "zero_phonon_line_eV": 2.73, "relaxation_energy_eV": 1.3, "mean_phonon_energy_meV": 51, "huang_rhys_factor": 25.6, "classical_barrier_to_nonradiative_capture_eV": 0.4, "emission_peak_if_radiative_eV": 1.43, "emission_width_at_300_K_eV": 0.7}}, "ground_state": {"method": "r²SCAN", "program": "our DFT code", "energy_above_hull_meV_per_atom": 0, "magnetic_order_without_4f_moments": "none"}, "notes_on_the_results": {"notes": ["Charges from +3 to −1 were calculated, in a supercell of 60 atoms whose images lie 10.3 Å apart. There, at one mean-value k-point, away from Γ, VASP relaxed 17 defect structures with PBEsol, and then, with r²SCAN, the best at each charge that the defect held. A relaxation stops, often at its first step in the second functional, once it is predicted to gain under 4 meV more in the first or 8 meV in the second, and that gain is counted. One that runs out of steps may have up to 50 meV left. The size correction (after Kumagai and Oba) uses a static permittivity of 45.", "The formation energies and levels are from single points in our DFT code with r²SCAN, at the same k-point, on the structures that VASP relaxed: the perfect cell's and the defect's at charges of +3, +2, +1, 0 and −1. The elements' energies are our DFT code's too, as the chemical potentials are. The structures, the spins, the orbitals that decide which states count and the relaxation that follows a capture are VASP's. So are r²SCAN's own gap and band edges above, and the energy by which the perfect crystal traps a carrier, which therefore compares only roughly with the energies here. Our DFT code holds the 4f electrons of Tm in the core too, with an f projector that was set by agreement with VASP.", "The level (+2/0) takes more than one electron at once, but there the charge +1 lies 0.04 eV higher, so near that a negative U isn't shown.", "At a charge of −1, it has 1 Nb at 1.88 Å and 1 Tm at 2.24 Å, where O had 1 Nb at 2.00 Å and 1 Tm at 2.20 Å. At a charge of 0, with one unpaired electron and 65% of the atoms' spin on one N, it has 1 Nb at 2.04 Å, 1 Tm at 2.28 Å and 2 Ba at 2.86 to 2.99 Å, where O had 1 Nb at 2.00 Å, 1 Tm at 2.20 Å and 2 Ba at 2.97 Å. At a charge of +2, with one unpaired electron and 60% of the atoms' spin on one N, it has 1 O at 1.39 Å and 1 Nb at 2.11 Å, where O had 1 Nb at 2.00 Å and 1 Tm at 2.20 Å (of which 1 Tm is now 2.56 Å away), and lies 0.8 Å off the site, and one O atom has moved 0.8 Å towards the defect's site. At a charge of +3, it has 2 O at 1.48 Å and 1 Nb at 2.04 Å, where O had 1 Nb at 2.00 Å and 1 Tm at 2.20 Å (of which 1 Tm is now 2.89 Å away), and lies 1.0 Å off the site, and 2 O atoms have moved 0.6 to 0.7 Å towards the defect's site.", "At a charge of 0 the defect can capture an electron from the conduction-band bottom, which frees 2.73 eV. The atoms then move, by 2.8 amu^½ Å in mass-weighted distance, and give 1.30 eV to phonons, so the emission peaks at 1.43 eV. Of that relaxation, 0.39 eV is the correction for the cell's size, mostly for the ions' polarisation beyond it. The motion and its forces are only those within the cell. By the forces that set off that motion, the phonons' mean energy is 51 meV, and so the Huang–Rhys factor is 26. That makes the band 0.60 eV wide at half its height in the cold, and 0.70 eV at 300 K. The two states' parabolas cross 0.40 eV up, which is the classical barrier to capture without light. Any error in HSE06's gap passes into these energies. Stiff modes rule the phonons' mean energy, so the Huang–Rhys factor is a lower bound. The electron is taken from its band's edge, though by this method it first traps itself in this crystal, by 0.18 eV, which would lower the zero-phonon line by as much. In our tests in GaN, this method's emission peaks were 0.15 to 0.9 eV too low.", "N₂ and O₂ are taken as no richer than at 1000 K and 1 bar, and all else is at 0 K. With the Fermi level less than 0.72 eV above the valence-band top, or less than 0.65 eV below the conduction-band bottom, its energy is below zero, so it would form until it had pushed the Fermi level back.", "Another form of this crystal is 1 meV per atom lower, so this one may be unstable to a distortion that this supercell can't hold."]}, "run_times": {"this_property": ["Our DFT code, r²SCAN single point (10 atoms, 4×4×4 k-mesh): 6 s on 4 vCPUs (AMD EPYC).", "Our DFT code, HSE06 single point (10 atoms, 4×4×4 k-mesh): 11 s on 16 vCPUs (AMD EPYC).", "Our DFT code, r²SCAN single point with band energies (10 atoms, 5×5×5 k-mesh, bands at 4 k-points): 5 s on 4 vCPUs (AMD EPYC).", "Our DFT code, r²SCAN DFPT Γ-point phonons, permittivity and Born charges with their ground state (10 atoms, 4×4×4 k-mesh, 4×4×4 k-mesh for the field's response in a reduced basis, 8×8×8 k-mesh for the sum of the electric susceptibility): 3.4 min on 4 vCPUs (AMD EPYC).", "pydefect, finite-size charge corrections, 19 runs: 2 to 3 s each on 4 vCPUs, summing to 42 s.", "Our DFT code, r²SCAN single point, 6 runs (60 atoms, 1 k-point): from 14 s to 32 s (spin-polarised, charged cell) on 16 vCPUs (Intel Xeon), summing to 2.2 min.", "Its runs, timed or not, include those on the perfect crystal, and any on an element, but not those behind its hull of competing phases."]}}